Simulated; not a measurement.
{"formula": "CdZn4Te4Se", "space_group": "Imm2", "property": "Seebeck coefficient against doping and temperature", "of": {"carriers": "electrons"}, "method": {"name": "Boltzmann equation at a constant relaxation time, on HSE06's bands with spin–orbit coupling, as our own script fitted them to its levels and r²SCAN's", "program": "The DFT code and BoltzTraP2 26.3.1", "known_error": "In our only tests with gaps over 1 eV in r²SCAN, on three oxides and TiCoSb, whose gaps reach 2.2 eV, it fell short of all 14 measured coefficients, typically by a third. Our checks add no k-points between the lines that a note describes, so a value can occasionally be off by several times what they show, above all where many bands cross near an edge, as in a supercell."}, "notes": ["Each mass is that of one parabolic band with as many electrons and the same conductivity or Seebeck coefficient.", "The values without an axis are for grains of all orientations side by side.", "While one sign of carrier conducts, the coefficient depends on how the relaxation time changes with energy, and not on its length. The second set of values has scattering in proportion to the density of states, which in doped crystals missed measurements by more, nearly always falling short, and sometimes had the wrong sign.", "Doping only moves the Fermi level in the static crystal's bands, which is crude at 10²¹ per cm³. Phonon drag and polarons are left out, and whether the crystal can be so doped or so heated isn't calculated.", "The remaining notes are on the crystal's structure and ground state.", "The gap in r²SCAN+rVV10 is typically 20 to 30% too narrow, by our tests.", "With spin–orbit coupling a gap in r²SCAN+rVV10 is usually too narrow, so it needn't be nearer the real one than the gap without."], "caution": "Some of these results are doubtful; see the notes after them.", "values": {"net_doping_per_cm3": [1e+18, 1e+19, 1e+20, 1e+21], "seebeck_coefficient_microvolt_per_K": {"300 K": [-225, -77, -23, null], "600 K": [-315, -140, -53, null], "900 K": [-373, -190, -85, null]}, "seebeck_coefficient_with_scattering_by_density_of_states_microvolt_per_K": {"300 K": [-178, -44, 5, null], "600 K": [-260, -90, 9, null], "900 K": [-310, -127, 2, null]}, "seebeck_coefficient_by_axis_microvolt_per_K": {"a": {"300 K": [-225, -77, -24, null], "600 K": [-314, -139, -59, null], "900 K": [-373, -190, -97, null]}, "b": {"300 K": [-226, -78, -22, null], "600 K": [-316, -140, -46, null], "900 K": [-373, -188, -73, null]}, "c": {"300 K": [-224, -77, -23, null], "600 K": [-315, -140, -53, null], "900 K": [-373, -190, -83, null]}}, "conductivity_over_relaxation_time_1e18_per_ohm_m_s": {"300 K": [0.22, 2.0, 13, null], "600 K": [0.2, 1.9, 13, null], "900 K": [0.19, 1.8, 12, null]}, "conductivity_over_relaxation_time_by_axis_1e18_per_ohm_m_s": {"a": {"300 K": [0.22, 2.0, 13, null], "600 K": [0.2, 1.8, 13, null], "900 K": [0.18, 1.7, 12, null]}, "b": {"300 K": [0.22, 2.0, 14, null], "600 K": [0.21, 1.9, 13, null], "900 K": [0.19, 1.8, 12, null]}, "c": {"300 K": [0.23, 2.0, 14, null], "600 K": [0.21, 1.9, 13, null], "900 K": [0.19, 1.8, 13, null]}}, "undoped_seebeck_coefficient_microvolt_per_K": {"900 K": -624}, "undoped_seebeck_coefficient_with_scattering_by_density_of_states_microvolt_per_K": {"900 K": -991}, "undoped_seebeck_coefficient_by_axis_microvolt_per_K": {"a": {"900 K": -496}, "b": {"900 K": -755}, "c": {"900 K": -631}}, "undoped_conductivity_over_relaxation_time_1e18_per_ohm_m_s": {"900 K": 5.5e-05}, "undoped_conductivity_over_relaxation_time_by_axis_1e18_per_ohm_m_s": {"a": {"900 K": 5.7e-05}, "b": {"900 K": 5.3e-05}, "c": {"900 K": 5.5e-05}}, "undoped_carriers_of_each_sign_per_cm3": {"900 K": 230000000000000.0}, "fermi_level_above_the_conduction_band_bottom_eV": {"300 K": [0.01, 0.13, 0.49, null], "600 K": [-0.05, 0.11, 0.47, null], "900 K": [-0.14, 0.07, 0.44, null]}, "conductivity_mass_in_electron_masses": {"300 K": [0.13, 0.14, 0.21, null], "600 K": [0.14, 0.15, 0.22, null], "900 K": [0.15, 0.16, 0.23, null]}, "seebeck_mass_in_electron_masses": {"300 K": [0.12, 0.12, 0.16, null], "600 K": [0.12, 0.13, 0.19, null], "900 K": [0.13, 0.14, 0.21, null]}, "highest_power_factor_over_relaxation_time_1e10_W_per_m_K2_s": {"300 K": 1.4, "600 K": 4.1, "900 K": 11}, "doping_at_that_power_factor_per_cm3": {"300 K": 3e+18, "600 K": 1e+20, "900 K": 1e+20}, "seebeck_coefficient_at_that_power_factor_microvolt_per_K": {"300 K": -136, "600 K": -53, "900 K": -82}, "with_a_coefficient_of_at_least_100_microvolt_per_K": {"highest_power_factor_over_relaxation_time_1e10_W_per_m_K2_s": {"600 K": 3.7, "900 K": 7.3}, "doping_at_that_power_factor_per_cm3": {"600 K": 1e+19, "900 K": 5e+19}, "seebeck_coefficient_at_that_power_factor_microvolt_per_K": {"600 K": -135, "900 K": -101}}, "gap_of_these_bands_eV": 1.78}, "structure": {"cell": {"a": 4.304, "b": 21.417, "c": 6.097}, "sites": [["Cd", "2a", 0, 0, 0], ["Zn", "4d", 0, 0.2029, 0.0334], ["Zn", "4d", 0, 0.4032, 0.0313], ["Te", "4d", 0, 0.1029, 0.2845], ["Te", "4d", 0, 0.3027, 0.2844], ["Se", "2b", 0, 0.5, 0.2459]], "relaxed_in": "r²SCAN+rVV10", "starting_structure": "a calculated one, made by putting other elements into a structure from the Materials Project or the Crystallography Open Database and relaxing it with the learned potential PET-OMat"}, "ground_state": {"method": "r²SCAN+rVV10", "program": "dft", "energy_above_hull_meV_per_atom": 13, "magnetic_order": "none"}, "notes_on_the_results": {"notes": ["The bands are r²SCAN's, corrected by a fit to HSE06's own levels at 36 k-points. Near the edges the fit misses a point that is left out of it by about 2 meV, on average.", "The bands have a gap of 1.78 eV, against a gap of 1.37 eV in r²SCAN with spin–orbit coupling.", "Within 0.3 eV of their bottom, the conduction bands have minima at Γ (one valley).", "The sums count the calculated bands' states within 1.2 eV of the band edges, with BoltzTraP2's limit on the Fermi function's argument (fd._FD_XMAX) set to 60. For the second set, our script finds the mean squared velocity at each energy in bins of 0.005 meV, on up to eight randomly shifted k-meshes.", "BoltzTraP2 interpolated the bands from 202 k-points that symmetry leaves distinct, and misses further points near the edges by about 2 meV. The crystal's lattice planes lie up to 10.7 Å apart, so each k-point near a band edge was put on a line of 16 across the zone, at right angles to those planes. As a check, the sums were repeated with lines of half as many, and with a Fourier series that is smoother from one line to the next, each time with other random shifts. That changes the given tables of Seebeck coefficients and conductivities by 2% or less, with a coefficient's size taken as at least 86 μV/K and at most 500.", "The undoped values hang on the gap, and the coefficient above all on the assumption that electrons and holes have the same relaxation time. At 900 K they hold only for a perfect crystal, since a real one's defects can outnumber so few carriers. At 300 and 600 K so few carriers cross the gap that they aren't given.", "A null Seebeck coefficient at one doping is where the Fermi level would lie over 0.5 eV beyond the gap, which wasn't calculated.", "The highest power factor is sought among the dopings of 10¹⁷ to 10²¹ per cm³ that give the coefficient the carriers' own sign, and leave the Fermi level within 0.5 eV of the gap. At 600 and 900 K it is still rising at one of those limits. At 600 and 900 K its coefficient is under 100 μV/K in size, so the carriers' own conduction of heat would leave a poor thermoelectric."]}, "run_times": {"this_property": ["r²SCAN single point, 2 runs (10 atoms): 8 s (36 k-points) and 19 s (200 k-points) on 4 vCPUs (AMD EPYC 9R45).", "r²SCAN single point with band energies, 2 runs (10 atoms, 36 k-points): 14 s (bands at 4 k-points) and 42 s (bands at 60 k-points) on 4 vCPUs (Intel Xeon).", "r²SCAN+SOC single point with band energies, 6 runs (10 atoms, 36 k-points): from 20 s (bands at 9 k-points) to 76 s (bands at 65 k-points) on 16 vCPUs, summing to 4.5 min.", "Gaussian-process model of a hybrid's correction to the bands, 3 runs: 1 to 2 s each on 4 vCPUs (AMD EPYC), summing to 5 s.", "HSE06+SOC single point with band energies, 2 runs (10 atoms, 15 k-points, light settings): 5.7 min (bands at 12 k-points) and 6.8 min (bands at 18 k-points) on 16 vCPUs (AMD EPYC).", "BoltzTraP2, band interpolation and Boltzmann transport, 3 runs (10 atoms, 14 bands): from 19 s (125 irreducible k-points) to 22 s (202 irreducible k-points) on 4 vCPUs (AMD EPYC), summing to 60 s.", "BoltzTraP2, band interpolation and search for valleys (10 atoms, 14 bands, 78 irreducible k-points): 5 s on 4 vCPUs (AMD EPYC).", "Together these used 4.7 vCPU-hours."]}}